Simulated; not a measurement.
{"formula": "SrCoGa2", "space_group": "Cmcm", "property": "magnetic ground state among collinear orders", "method": {"name": "r²SCAN", "program": "dft", "known_error": "On metals of V to Ni other than oxides and halides in our tests, it told rightly whether a magnet has a net moment or is an antiferromagnet in 82 of 96, made strong magnets' net moments 14% too large on average, and gave moments to 13 of 22 that have no magnetic order. Its competing phases and elements may have used any of our builds. Put on one zero, their energies agreed within 0.13 meV per atom in nine of ten, but about one magnetic run in fifty ended in another state."}, "notes": ["The moments are spins alone, and a site's is that within a sphere whose radius is about 0.4 of its atom's shortest bond.", "r²SCAN puts the magnetic metals Cr, Fe and Co too low in energy beside many of their compounds, so one that has been made can seem unstable, most of all where that element is among its competing phases.", "Plain r²SCAN's moments in the antiferromagnetic metals that we tested were about right where the measured ones are large, but 1 to 2 μB too high where those are about 2 μB or less. Plain r²SCAN also gives moments, small or large, to many metals that have no magnetic order."], "caution": "Some of these results are doubtful; see the notes after them.", "values": {"magnetic_order": "antiferromagnetic", "kind_of_order_is_decided_in_this_method": true, "net_moment_μB_per_formula_unit": 0.0, "site_moments_μB": {"Co": [1.4, -1.4]}, "list_of_orders": [{"order": "the ground state's order (spins opposed in none of the Co–Co pairs at 3.94 Å, all at 4.16 Å and none at 6.07 Å)", "energy_meV_per_magnetic_atom": -26}, {"order": "spins opposed in none of the Co–Co pairs at 3.94 Å, all at 4.16 Å and all at 6.07 Å", "energy_meV_per_magnetic_atom": -21}, {"order": "spins opposed in none of the Co–Co pairs at 3.94 Å, half at 4.16 Å and half at 6.07 Å", "energy_meV_per_magnetic_atom": -20}, {"order": "spins opposed in none of the Co–Co pairs at 3.94 Å, half at 4.16 Å and none at 6.07 Å", "energy_meV_per_magnetic_atom": -15.8}, {"order": "spins opposed in all of the Co–Co pairs at 3.94 Å, half at 4.16 Å and half at 6.07 Å", "energy_meV_per_magnetic_atom": -10.4}, {"order": "parallel spins", "energy_meV_per_magnetic_atom": 0}]}, "structure": {"cell": {"a": 4.013, "b": 11.437, "c": 7.172}, "sites": [["Sr", "4c", 0, 0.0495, 0.25], ["Co", "4c", 0, 0.7736, 0.25], ["Ga", "8f", 0, 0.3223, 0.0609]], "relaxed_in": "r²SCAN", "starting_structure": "a guess, made by putting other elements into a known structure and scaling its cell"}, "ground_state": {"method": "r²SCAN", "program": "dft", "energy_above_hull_meV_per_atom": 169}, "notes_on_the_results": {"notes": ["By their coarse meshes of k-points, the list's energies can be several meV off.", "Spins are parallel out to 4.01 Å, and opposed in all of the Co–Co pairs at 4.14 Å. The spins form alternating (001) layers, 3.6 Å apart.", "This is the lowest state found from 17 collinear starts. The list's distances and energies, per Co, are from rougher runs with fewer k-points, on the structure relaxed from parallel spins. With the two compared states relaxed and with the full k-points, this state lies 32 meV per Co below parallel spins. The list leaves out further states, from −14.0 up."]}}